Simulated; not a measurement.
{"formula": "MgMoO4", "space_group": "C2/m", "property": "infrared spectrum", "method": {"name": "r²SCAN, from the harmonic vibrations at Γ and the Born charges", "program": "dft", "known_error": "In our tests of r²SCAN on 200 measured infrared and Raman lines of 41 crystals, half of the frequencies were within 1.6% and nine in ten within 7%, soft ones worst, but no intensity was compared with a measurement."}, "notes": ["By symmetry, the optical modes are 19Ag + 17Bg, seen in Raman spectra alone; and 14Au + 19Bu, seen in infrared spectra alone.", "The lines are at their harmonic, transverse frequencies. Stability away from Γ wasn't calculated. Only some are described one by one, mostly the strongest. Intensities are areas, averaged over directions and for a mole of the formula as it's written. A relative one has the largest as 100, and is null where symmetry forbids the line. Brackets give the direction of the field that is absorbed. Only the main shares of the kinetic energy are given.", "The remaining notes are on the crystal's structure and ground state.", "In a wide-gap oxide of Ti, V, Nb, Ta, Mo or W, the gap in r²SCAN is typically 0 to 15% below the measured edge of absorption, by our tests."], "structure": {"cell": {"a": 10.289, "b": 9.277, "c": 7.041, "beta": 107.12}, "sites": [["Mg", "4g", 0, 0.1792, 0], ["Mg", "4i", 0.2009, 0, 0.3578], ["Mo", "4h", 0, 0.2497, 0.5], ["Mo", "4i", 0.2698, 0, 0.905], ["O", "4i", 0.1407, 0, 0.0392], ["O", "4i", 0.1996, 0, 0.6453], ["O", "8j", 0.0417, 0.1527, 0.3037], ["O", "8j", 0.1343, 0.3441, 0.0282], ["O", "8j", 0.1419, 0.3555, 0.6084]], "relaxed_in": "r²SCAN", "starting_structure": "a measured one from the Crystallography Open Database"}, "values": {"infrared_active_lines": 33, "strongest_line_cm-1": 729, "its_intensity_km_per_mol": 670, "total_intensity_km_per_mol": 3964, "highest_polar_longitudinal_frequency_cm-1": 1025, "lines": [{"frequency_cm-1": 41, "symmetry": "Bg", "relative_intensity": null, "raman_active": true, "kinetic_energy": "O 72%, Mo 17%", "motion": "turns MoO₄ groups"}, {"frequency_cm-1": 340, "symmetry": "Bu (⊥ b)", "relative_intensity": 35, "raman_active": false, "kinetic_energy": "Mg 77%, O 16%", "motion": "stretches Mg–O"}, {"frequency_cm-1": 409, "symmetry": "Au (∥ b)", "relative_intensity": 31, "raman_active": false, "kinetic_energy": "O 90%", "motion": "bends MoO₄ groups"}, {"frequency_cm-1": 424, "symmetry": "Bu (⊥ b)", "relative_intensity": 41, "raman_active": false, "kinetic_energy": "O 81%", "motion": "bends MoO₄ groups"}, {"frequency_cm-1": 729, "symmetry": "Bu (⊥ b)", "relative_intensity": 100, "raman_active": false, "kinetic_energy": "O 79%, Mo 20%", "motion": "stretches Mo–O antisymmetrically"}, {"frequency_cm-1": 889, "symmetry": "Bu (⊥ b)", "relative_intensity": 53, "raman_active": false, "kinetic_energy": "O 82%, Mo 18%", "motion": "stretches Mo–O antisymmetrically"}, {"frequency_cm-1": 945, "symmetry": "Bu (⊥ b)", "relative_intensity": 62, "raman_active": false, "kinetic_energy": "O 83%, Mo 16%", "motion": "stretches Mo–O antisymmetrically"}, {"frequency_cm-1": 950, "symmetry": "Au (∥ b)", "relative_intensity": 27, "raman_active": false, "kinetic_energy": "O 87%", "motion": "stretches Mo–O antisymmetrically"}, {"frequency_cm-1": 964, "symmetry": "Au (∥ b)", "relative_intensity": 48, "raman_active": false, "kinetic_energy": "O 93%", "motion": "stretches Mo–O"}, {"frequency_cm-1": 990, "symmetry": "Ag", "relative_intensity": null, "raman_active": true, "kinetic_energy": "O 97%", "motion": "stretches Mo–O"}], "all_absorbing_lines_cm-1": [84, 90, 127, 143, 191, 201, 215, 223, 232, 277, 278, 293, 304, 305, 312, 325, 330, 340, 350, 356, 368, 374, 381, 409, 424, 729, 818, 833, 889, 945, 950, 964, 985], "their_relative_intensities": [0, 0, 1, 0, 2, 2, 9, 5, 2, 5, 0, 11, 2, 21, 15, 3, 13, 35, 25, 1, 5, 8, 2, 31, 41, 100, 27, 22, 53, 62, 27, 48, 13]}, "ground_state": {"method": "r²SCAN", "program": "dft", "energy_above_hull_meV_per_atom": 0, "magnetic_order": "none"}, "notes_on_the_results": {"notes": ["The Born charges, as means over directions and each element's atoms, are 2.71 for Mg, 3.81 for Mo and −1.63 for O."]}, "run_times": {"this_property": ["r²SCAN DFPT Γ-point phonons, permittivity and Born charges with their ground state (24 atoms, 36 k-points): 16 min on 16 vCPUs (Intel Xeon)."]}}